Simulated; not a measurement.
{"formula": "Co3Si", "space_group": "Fm-3m", "property": "optical response and colour of a metal", "method": {"name": "r²SCAN", "program": "dft", "known_error": "In our tests on 21 metals, its reflectance near 633 nm missed the measured one by 4 percentage points in the median, but by 19 to 28 in copper, TiN and AuAl₂, and in an earlier test by 38 in VN."}, "notes": ["The spectrum is that of independent particles, without local fields or spin–orbit coupling. The free electrons' damping isn't calculated, but taken as 0.1 eV. The transitions between bands are smeared by 0.1 eV, and their lifetimes, which would smooth peaks and dips, are left out.", "A reflectance is a flat surface's at normal incidence, and the colour is that of its mirror reflection in daylight. They and ε are means over polarisations. The film is free-standing and has that mean ε, and the sunlight is AM1.5G. The sphere is far smaller than the wavelength, and a value for a range is a mean over photon energy. The dip is the lowest clear local minimum from 390 to 750 nm, and its place is only rough.", "These are the figures of the magnetic order that is given, and can change much with that order. The plasma energy and colour can be far off if the moments are false.", "The lowest plasmon is taken as the first energy at which ε₁ rises through zero with an ε₂ under 2, or under 5 if that zero is sharp. The strongest peak of energy loss can lie far higher. Over 8 eV ε₁ often grazes zero, so the plasmon can be many eV wide, and another zero could have counted. Its energy hasn't been tested against measurement.", "The remaining notes are on the crystal's structure and ground state.", "r²SCAN can give a metal moments that are too large, or that the real one lacks, and can choose the wrong order."], "caution": "The crystal's structure or ground state is in some doubt; see the notes after the results.", "values": {"unscreened_plasma_energy_of_free_electrons_eV": 6.63, "lowest_plasmon_eV": 19.95, "interband_onset_eV": null, "reflectance_percent": {"450 nm": 48, "550 nm": 64, "633 nm": 50, "650 nm": 49}, "permittivity_at_633_nm": {"ε1": 12, "ε2": 22}, "dip_in_reflectance": {"wavelength_nm": 410, "reflectance_percent": 40}, "interband_ε2": {"0.5 eV": 3.9, "0.75 eV": 6.9, "1 eV": 8.1, "1.25 eV": 8.8, "1.5 eV": 8.8, "2 eV": 23, "3 eV": 10, "5 eV": 6.8}, "colour_CIELAB": {"L*": 82, "a*": -16, "b*": 9, "C*": 18}, "sunlight_absorbed_by_an_opaque_piece_percent": 41, "daylight_through_a_10_nm_film_percent": 15, "absorption_of_a_small_sphere_in_water_um2_per_um3": {"400 to 700 nm": 16, "700 to 1350 nm": 8.4}, "mean_interband_ε2_from_800_to_2500_nm": 7.0}, "structure": {"cell": {"a": 5.543}, "sites": [["Co", "4a", 0, 0, 0], ["Co", "8c", 0.25, 0.25, 0.25], ["Si", "4b", 0.5, 0.5, 0.5]], "relaxed_in": "r²SCAN", "starting_structure": "a calculated one from the Alexandria database"}, "ground_state": {"method": "r²SCAN", "program": "dft", "energy_above_hull_meV_per_atom": 0, "magnetic_order": "ferromagnetic"}, "notes_on_the_results": {"notes": ["The mean ε₁ first rises through zero at 1.42 eV, but with an ε₂ of 9.2 that is too damped to count as a plasmon. The lowest zero that is sharp, or has little loss, is the plasmon at 19.95 eV.", "Up to 8 eV, the mean ε₂ of the transitions between bands has local peaks of 35 at 2.2 eV, 15 at 3.3 eV and 8.1 at 5.7 eV. It is already over 1 at 0.3 eV, the lowest energy that is looked at, so no onset is given. A clear window, in which it stays under 1 just above the plasmon, is looked for only where the plasmon lies under 5 eV.", "Between 0.5 and 5 eV, a small sphere of it in water absorbs with its most prominent peak at 2.75 eV, where its cross-section for each volume is 32 μm² per μm³ and ε is −2.9 + 9.0i. By 5 eV that cross-section has risen further, to 62. The sphere's plasmon needs ε₁ near −3.5 and a small ε₂.", "The remaining notes are on the crystal's structure and ground state.", "The crystal's relaxation moved far from the starting structure.", "The crystal's relaxation began in space group I4/mmm with 4 atoms in the primitive cell, and ended within 0.03 Å of the higher symmetry of space group Fm-3m."]}, "run_times": {"this_property": ["r²SCAN single point with independent-particle optics (4 atoms, 17×17×17 k-mesh, 61 bands, k·p interpolation between the k-points, spin-polarised): 80 s on 4 vCPUs (AMD EPYC)."]}}